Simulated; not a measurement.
{"what": "The passage of one Sr atom through monolayer 1T-ZrS₂ with no defect.", "series": ["Metals through monolayer 1T-ZrS₂ with no defect (the metal changes)", "Sr through openings in monolayer 1T-ZrS₂ (the opening changes)", "Sr through sheets with no defect (the sheet changes)"], "method": "Plane-wave PAW DFT in our DFT code, with a smooth cutoff about 330 eV, Gaussian smearing of 0.01 eV, a dipole correction and a search for lower electronic states at each minimum and top. Structures, and every value that names no other method, are from r²SCAN+rVV10 on Γ alone, at its own lattice constant. The values of HSE06+rVV10, rev-vdW-DF2, RPBE are single points at those structures, and not their own minima or saddles. HSE06's rVV10 has our DFT code's own fitted damping. RPBE has no dispersion. Each value under energies includes the change that r²SCAN+rVV10 gave on a Γ-centred 3×3 k-mesh. The periodic cell is neutral, with one guest, and the sheet free-standing, with no substrate, metal film or field. Energies are static, with no zero-point or thermal terms, and with collinear spin and no spin–orbit coupling.", "search": "The learned potential PET-MAD-S 1.6 proposed the structures: it dropped the atom on up to ten spots of each face (or of one, where they're alike) and put it at 16 random places in the sheet, all within 2.4 Å of the cell's middle, and relaxed 3 ways through, of which 2 had their minima relaxed in DFT. The minima and tops given here were then relaxed in r²SCAN+rVV10, with every atom free and the cell fixed, the tops by a climbing elastic band. The atom was also dropped on any of the usual sites that those lacked in r²SCAN+rVV10 itself. The path is the lowest over all those hops, which may be joined through copies by symmetry. Hops that looked far lower than the highest weren't climbed. No path was tried on which the atom stays behind in place of one of the sheet's, so a lower route may exist.", "lab_check": "The barriers are unchecked, as we found no measured one for a metal's passage through a known opening. Against related measurements, mostly on supported sheets or bulk crystals, r²SCAN+rVV10 missed two of our marks. Taking a top under the free atom's energy plus 0.3 eV as passable, it gave 4 of 5 reported outcomes (3 of them inferred with DFT's help), but not the only one that was blocked, Au at bilayer silica. For K on graphene it gave a binding 46% (0.46 eV) stronger, and a height just over 7% lower, than those on graphite, against marks of 25% and 7%. It met our marks on 6 bond lengths in graphene's holes (1.2% off on average; 4 are EXAFS fits of N-doped carbon powders) and on adatoms' sites and magnetism (5 of 6 right, but not Co's site).", "known_errors": "The search can miss a lower path or minimum. A second one, with other random starts and twice the effort, moved 5 of 58 random cases' barriers by over 0.1 eV: one down by 0.4 eV (53%), and four up by 8 to 14%. Another learned potential led DFT to a barrier over 0.1 eV lower in 2 of 27 (by 4 to 5%), and to such a deeper minimum in 1 of 28 (by 7% of its binding). Cells about twice as large moved 10 barriers by 0.05 eV on average (1.5% of their mean, but 45% of the smallest), and their binding energies by up to 7%, though the cases that depend most on the k-mesh weren't among them. In 4 cases VASP, on the same structures, differed by up to 0.02 eV in the barrier (at most 8%) and up to 0.13 eV in the binding energy (29% of that one).", "definitions": "A minimum counts if the guest has pulled none of the sheet's atoms from its place, or else only where no other was found. A landing is the lowest such one that an atom dropped from that side relaxed into, which can lie within the sheet, or at which the proposed paths stopped at over 1.9 Å from the middle on that side, if the way from there has the same top. A barrier is the path's top over that landing, so it leaves out the energy to get away again afterwards. The binding energy is the free atom's and the empty sheet's, less that of the deepest minimum that counts, which needn't lie on the path. A height is over the sheet's middle plane, as that lies about the atom. The solid metal is fcc Sr.", "doubts": ["Some of these results are doubtful; see the notes after them."], "empty_sheet": {"cell": "Zr16S32", "unstrained_lattice_constant_A": 3.678, "faces_are_alike": true, "widest_straight_channel_radius_to_the_nuclei_A": 1.21, "cell_moment_muB": {"r²SCAN+rVV10": 0.0, "HSE06+rVV10": 0.0, "rev-vdW-DF2": 0.0, "RPBE": 0.0}, "highest_filled_and_lowest_empty_level_from_the_upper_vacuum_eV": {"r²SCAN+rVV10": [-6.78, -5.27], "HSE06+rVV10": [-7.12, -5.12]}}, "free_atom_moment_muB": {"r²SCAN+rVV10": 0.0, "HSE06+rVV10": 0.0, "rev-vdW-DF2": 0.0, "RPBE": 0.0}, "outcome": "In r²SCAN+rVV10 the cell's moment is 2 μB at the upper landing and 0 at the top, so the barrier assumes that the spin changes freely on the way.", "energies": {"barrier_from_above_eV": {"r²SCAN+rVV10": 5.57, "HSE06+rVV10": 5.53, "rev-vdW-DF2": 5.07, "RPBE": 4.83}, "binding_energy_eV": {"r²SCAN+rVV10": 4.14, "HSE06+rVV10": 3.74, "rev-vdW-DF2": 3.79, "RPBE": 3.36}, "top_over_the_free_atom_eV": {"r²SCAN+rVV10": 1.43, "HSE06+rVV10": 1.79, "rev-vdW-DF2": 1.28, "RPBE": 1.47}, "deepest_minimum_over_the_solid_metal_eV": {"r²SCAN+rVV10": -2.16}, "top_over_the_solid_metal_eV": {"r²SCAN+rVV10": 3.41}}, "agreement": {"barrier_from_above": "The 4 functionals span 0.74 eV (13% of r²SCAN+rVV10's value), and agree on the sign.", "binding_energy": "The 4 functionals span 0.78 eV (19% of r²SCAN+rVV10's value), and agree on the sign.", "top_over_the_free_atom": "The 4 functionals span 0.51 eV (36% of r²SCAN+rVV10's value), and agree on the sign."}, "rates": {"about": "log₁₀ of the passages a second of an atom at the upper landing, by Arrhenius's law with an assumed, and not calculated, attempt frequency of 10¹³ per second. It leaves out getting away on the far side, and the atom's leaving by easier ways.", "at_100_C": {"r²SCAN+rVV10": -62.2, "HSE06+rVV10": -61.7, "rev-vdW-DF2": -55.5, "RPBE": -52.2, "spread_in_decades": 10.0}, "at_400_C": {"r²SCAN+rVV10": -28.7, "HSE06+rVV10": -28.4, "rev-vdW-DF2": -25.0, "RPBE": -23.2, "spread_in_decades": 5.5}}, "landing_from_above": {"height_A": 3.24, "nearest_neighbours_A": {"S": [2.75, 2.75, 2.75]}, "guest_hirshfeld_moment_muB": 0.02, "guest_bader_charge_e": 1.57, "largest_move_of_a_sheet_atom_A": 0.15, "cell_moment_muB": {"r²SCAN+rVV10": 2.0, "HSE06+rVV10": 2.0, "rev-vdW-DF2": 2.0, "RPBE": 2.0}, "about_the_moments": "On the finer k-mesh r²SCAN+rVV10 gives the cell 0.0 μB, so these moments, and the splitting of any levels, come partly from the coarser one.", "highest_filled_and_lowest_empty_level_from_the_upper_vacuum_eV": {"r²SCAN+rVV10": [-3.93, -3.83], "HSE06+rVV10": [-3.96, -3.69]}}, "top_of_the_path": {"height_A": -0.03, "nearest_neighbours_A": {"S": [2.78, 2.87, 2.88, 2.95, 3.09, 3.13], "Zr": [2.92, 3.01, 3.56, 3.58]}, "guest_hirshfeld_moment_muB": 0.0, "guest_bader_charge_e": 1.37, "sheet_bonds_opened": ["S–Zr from 2.57 to 4.18 Å", "S–Zr from 2.56 to 5.33 Å", "S–Zr from 2.57 to 5.25 Å"], "largest_move_of_a_sheet_atom_A": 1.88, "cell_moment_muB": {"r²SCAN+rVV10": 0.0, "HSE06+rVV10": 0.0, "rev-vdW-DF2": 0.0, "RPBE": 0.0}, "highest_filled_and_lowest_empty_level_from_the_upper_vacuum_eV": {"r²SCAN+rVV10": [-5.3, -5.12], "HSE06+rVV10": [-5.37, -4.98]}, "energy_of_bending_the_sheet_alone_eV": 5.23}, "path": {"about": "From above to below, in r²SCAN+rVV10, without the finer mesh. Energies count from the landing from above, and the images' include the smearing's entropy.", "steps": [{"minimum_eV": 0.0, "height_A": 3.24, "nearest_neighbours_A": {"S": [2.75, 2.75, 2.75]}}, {"hop": "not climbed, as it looked far lower than the highest"}, {"minimum_eV": 0.18, "height_A": 3.45, "nearest_neighbours_A": {"S": [2.78, 2.78, 2.79], "Zr": [3.58]}}, {"hop": "a copy of another by symmetry", "top_eV": 5.18, "images_height_A": [3.45, 3.51, 3.38, 1.52, -0.03, -2.7, -3.41, -3.43, -3.24], "images_eV": [0.18, 1.09, 2.68, 4.75, 5.18, 3.45, 1.37, 0.2, 0.0], "images_cell_moment_muB": [2.0, 2.0, 2.0, 2.0, 0.0, 2.0, 2.0, 2.0, 2.0]}, {"minimum_eV": 0.0, "height_A": -3.24, "nearest_neighbours_A": {"S": [2.75, 2.75, 2.75]}}], "higher_paths_tops_eV": [5.21]}, "structures": {"about": "Cartesian positions in Å, from r²SCAN+rVV10, of the guest and of 24 of the sheet's atoms about its way.", "cell": [[14.714, 0.0, 0.0], [-7.357, 12.742, 0.0], [0.0, 0.0, 17.0]], "empty": ["Zr -0.92 1.59 0.00", "S 0.92 0.53 1.44", "S -0.92 -0.53 -1.44", "S -0.92 3.72 1.44", "S -2.76 2.65 -1.44", "Zr 2.76 -4.78 0.00", "Zr 0.92 -1.59 0.00", "S 2.76 -2.65 1.44", "S 0.92 -3.72 -1.44", "Zr 2.76 1.59 0.00", "S 4.60 0.53 1.44", "S 2.76 -0.53 -1.44", "Zr 0.92 4.78 0.00", "S 2.76 3.72 1.44", "S 0.92 2.65 -1.44", "Zr 4.60 -1.59 0.00", "S 4.60 -3.72 -1.44", "S 4.60 2.65 -1.44", "S -2.76 0.53 1.44", "S -4.60 -0.53 -1.44", "Zr -0.92 -4.78 0.00", "Zr -2.76 -1.59 0.00", "S -0.92 -2.65 1.44", "S -2.76 -3.72 -1.44"], "landing_from_above": ["Sr -0.92 -0.53 3.18", "Zr -0.92 1.65 -0.14", "S 0.92 0.53 1.43", "S -0.92 -0.53 -1.49", "S -0.92 3.67 1.43", "S -2.79 2.67 -1.48", "Zr 2.77 -4.79 0.01", "Zr 0.97 -1.62 -0.14", "S 2.72 -2.63 1.43", "S 0.92 -3.75 -1.48", "Zr 2.83 1.63 -0.03", "S 4.58 0.53 1.48", "S 2.79 -0.51 -1.48", "Zr 0.93 4.79 0.01", "S 2.74 3.70 1.48", "S 0.95 2.67 -1.48", "Zr 4.61 -1.59 0.02", "S 4.60 -3.71 -1.43", "S 4.63 2.68 -1.43", "S -2.76 0.53 1.43", "S -4.62 -0.51 -1.48", "Zr -0.92 -4.86 -0.03", "Zr -2.81 -1.62 -0.14", "S -0.92 -2.65 1.43", "S -2.76 -3.75 -1.48"], "top_of_the_path": ["Sr 1.69 0.15 -0.26", "Zr -1.32 1.41 1.19", "S 0.56 0.33 2.45", "S -0.98 -0.60 -0.32", "S -0.65 3.83 1.47", "S -2.56 2.37 -0.86", "Zr 2.73 -4.63 0.05", "Zr 0.38 -1.94 1.46", "S 2.93 -2.27 1.19", "S 0.66 -3.33 -0.77", "Zr 3.42 2.02 -1.70", "S 4.45 0.73 0.38", "S 3.35 -0.32 -2.56", "Zr 0.99 4.58 -0.48", "S 2.88 3.30 0.58", "S 1.01 2.63 -2.06", "Zr 4.80 -1.51 -0.81", "S 4.44 -3.86 -1.69", "S 5.40 3.20 -2.26", "S -3.27 0.41 2.19", "S -4.39 -0.55 -1.09", "Zr -1.04 -4.85 0.34", "Zr -3.03 -1.77 0.66", "S -1.48 -3.17 2.33", "S -2.75 -3.57 -1.09"]}, "notes_on_the_results": {"doubts": ["The finer k-mesh moved r²SCAN+rVV10's barrier from 5.18 to 5.57 eV, so it probably depends on the cell's size too. On that mesh the guest leaves a band partly filled, which at this coverage costs an energy that a lone atom wouldn't pay."]}, "run_times": ["relaxation with r²SCAN+rVV10 in our DFT code (3 atoms): 7 s on 8 vCPUs (AMD EPYC).", "starting structures, relaxed by the learned potential PET-MAD-S 1.6 (48 atoms): 31 s on 4 vCPUs (AMD EPYC).", "r²SCAN+rVV10 relaxations in our DFT code, with searches for lower electronic states, 8 runs (48 to 49 atoms): 28 to 481 s each on 16 vCPUs (AMD EPYC, Intel Xeon).", "a search for resting places and paths, by the learned potential PET-MAD-S 1.6 (49 atoms): 628 s on 8 vCPUs (AMD EPYC).", "r²SCAN+rVV10 climbing elastic band in our DFT code, with a search for lower electronic states at its top, 2 runs (49 atoms): 472 to 984 s each on 16 vCPUs (AMD EPYC).", "single points in our DFT code, with searches for lower electronic states, by r²SCAN+rVV10, rev-vdW-DF2, RPBE, 4 runs (1 to 49 atoms): 48 to 451 s each on 16 vCPUs (AMD EPYC).", "HSE06+rVV10 single point in our DFT code, started from r²SCAN+rVV10's, with searches for lower electronic states, 2 runs (49 atoms): 30 to 32 s each on one H100.", "single points in our DFT code, with searches for lower electronic states, by r²SCAN+rVV10 (48 atoms): 45 s on 16 vCPUs (Intel Xeon).", "HSE06+rVV10 single point in our DFT code, started from r²SCAN+rVV10's, with searches for lower electronic states, 2 runs (1 to 48 atoms): 14 to 26 s each on one H200.", "r²SCAN+rVV10 relaxation of the solid metal in our DFT code (1 atoms): 120 s on 8 vCPUs (AMD EPYC)."]}